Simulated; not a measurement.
{"formula": "Tm3Cu4Ge4", "space_group": "Immm", "property": "plasma frequency and Fermi velocity", "method": {"name": "r²SCAN", "program": "Our DFT code and BoltzTraP2 26.3.1", "known_error": "In our tests on 28 metals, its plasma frequencies missed the measured ones by 13% in the median and were mostly too high, most of all in the magnets Fe and FeSn, at 1.7 and 2.6 times the measured."}, "notes": ["BoltzTraP2 interpolated the bands from 454 irreducible k-points. The sums over the Fermi surface are at 300 K, without spin–orbit coupling. The plasma frequency is Drude's, unscreened. All electrons are taken to have one mean free path λ, which isn't calculated. Correlations that make electrons heavier are left out.", "The remaining notes are on the crystal's structure and ground state.", "Tm is calculated as trivalent, with its 4f electrons held in the core, so their moment and levels are left out. Its PAW file is pslibrary's, regenerated with an added f projector that was set by agreement with VASP."], "structure": {"cell": {"a": 4.124, "b": 6.573, "c": 13.692}, "sites": [["Tm", "2a", 0, 0, 0], ["Tm", "4j", 0.5, 0, 0.3701], ["Cu", "8l", 0, 0.3096, 0.3304], ["Ge", "4h", 0, 0.1921, 0.5], ["Ge", "4i", 0, 0, 0.2168]], "relaxed_in": "r²SCAN", "starting_structure": "a measured one from the Crystallography Open Database"}, "values": {"plasma_frequency_eV": 3.25, "rms_fermi_velocity_1e5_m_per_s": 6.22, "resistivity_times_mean_free_path_1e-16_ohm_m2": 30.5, "lowest_plasma_frequency_eV": 2.58, "highest_plasma_frequency_eV": 4.0, "resistivity_times_mean_free_path_along_best_axis_1e-16_ohm_m2": 22.0, "resistivity_times_mean_free_path_along_worst_axis_1e-16_ohm_m2": 45.9}, "ground_state": {"method": "r²SCAN", "program": "our DFT code", "energy_above_hull_meV_per_atom": 0, "magnetic_order_without_4f_moments": "none"}, "notes_on_the_results": {"notes": ["The plasma frequency is 4.00 eV along a, 3.01 along b and 2.58 along c, with a root mean square of 3.25. On their own k-mesh, these sums have 0.18 states per eV and atom at the Fermi level.", "The resistivity times λ is 22.0 × 10⁻¹⁶ Ω m² along a, 32.2 along b and 45.9 along c, with a harmonic mean of 30.5."]}, "run_times": {"this_property": ["Our DFT code, r²SCAN single point with band energies, 5 runs (11 atoms, 240 k-points): from 15 s (bands at 188 k-points) to 25 s (bands at 77 k-points) on 16 vCPUs (AMD EPYC), summing to 97 s.", "BoltzTraP2, band interpolation and Boltzmann transport, 3 runs (11 atoms, 4 bands): from 4 s (77 irreducible k-points) to 4 s (454 irreducible k-points) on 4 vCPUs (AMD EPYC), summing to 12 s.", "Together these used 27 vCPU-minutes."]}}